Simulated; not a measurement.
{"formula": "RbNaCuBr4", "space_group": "P-1", "property": "Bader charges", "method": {"name": "r²SCAN+U+rVV10 (U = 3 eV on Cu), with Bader's analysis of the density", "program": "our DFT code", "known_error": "In our tests on over 100 crystals, our DFT code's and VASP's mean charges of an element differed by 0.01 e in the median, and by about 0.3 e at most, in perchlorates, where our DFT code's match a calculation with all the electrons."}, "notes": ["Sites are numbered by element in the order of the structure's list, and are given only where an element's atoms differ by 0.05 e or more.", "A Bader charge is not an oxidation state: in a salt it's usually smaller, and in an alloy it also counts how the atoms share the space.", "Our own script averages the atoms' charges, and gives any maximum of the density on a bond between two like atoms of a non-metal or metalloid to those atoms.", "The remaining notes are on the crystal's structure and ground state.", "In our tests on five chlorides and bromides, the gap in r²SCAN with a U was up to 1.5 eV too narrow.", "r²SCAN+U+rVV10 can choose the wrong magnetic order, or give one to a crystal that really has none.", "With a U, an order of the d orbitals can distort a crystal far more than it really does."], "caution": "The crystal's structure or ground state is in some doubt; see the notes after the results.", "values": {"mean_charges_e": {"Rb": 0.86, "Na": 0.87, "Cu": 0.74, "Br": -0.62}, "charges_of_unlike_sites_e": {"Br1": -0.65, "Br2": -0.61, "Br3": -0.6, "Br4": -0.62}, "mean_basin_volumes_Å3": {"Rb": 29.3, "Na": 9.4, "Cu": 14.1, "Br": 40.0}}, "structure": {"cell": {"a": 6.982, "b": 7.475, "c": 8.839, "alpha": 104.84, "beta": 104, "gamma": 93.57}, "sites": [["Rb", "2i", 0.1812, 0.1786, 0.3573], ["Na", "2i", 0.2165, 0.382, 0.8937], ["Cu", "2i", 0.3404, 0.7066, 0.2396], ["Br", "2i", 0.1109, 0.7784, 0.0183], ["Br", "2i", 0.1134, 0.6487, 0.388], ["Br", "2i", 0.3869, 0.0669, 0.721], ["Br", "2i", 0.4996, 0.5683, 0.7764]], "relaxed_in": "r²SCAN+U+rVV10 (U = 3 eV on Cu)", "starting_structure": "a calculated one from the Alexandria database"}, "ground_state": {"method": "r²SCAN+U+rVV10", "program": "our DFT code", "energy_above_hull_meV_per_atom": 48, "magnetic_order": "antiferromagnetic"}, "notes_on_the_results": {"notes": ["The remaining notes are on the crystal's structure and ground state.", "The crystal's relaxation began in space group P2_1/m with 14 atoms in the primitive cell, and didn't keep that symmetry.", "Against the structure on which the magnetic orders were first compared, the lowest one's relaxation strains the crystal by up to 16.9% and shifts atoms by up to 0.99 Å."]}, "run_times": {"this_property": ["Our DFT code, r²SCAN+U+rVV10 single point with Bader charges (28 atoms, 60 k-points, spin-polarised): 4.0 min on 16 vCPUs (Intel Xeon)."]}}